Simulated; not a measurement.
{"formula": "Cs2RbInF6", "space_group": "Fm-3m", "property": "effective masses", "method": {"name": "r²SCAN without spin–orbit coupling or phonons, as the bare bands' conductivity masses, averaged over each edge's carriers at 300 K", "program": "The DFT code and BoltzTraP2 26.3.1", "known_error": "In our tests against HSE06 with spin–orbit coupling, r²SCAN's mean masses were 8% off for the electrons of 12 semiconductors and 13% off for the holes of nine, which were mostly too light."}, "notes": ["The distance to the next band is the least at one k-point, among the states within 0.1 eV of the edge.", "The remaining notes are on the crystal's structure and ground state.", "The gap of a halide in r²SCAN is typically 25 to 35% too narrow, by our tests."], "values": {"electron_mass_mₑ": 0.52, "electron_density_of_states_mass_mₑ": 0.51, "effective_density_of_conduction_states_at_300_K_per_cm3": 9.1e+18, "conduction_bottom_at": "Γ", "distance_to_the_next_conduction_band_eV": 2.08, "hole_mass_mₑ": 2.6, "hole_density_of_states_mass_mₑ": 16, "effective_density_of_valence_states_at_300_K_per_cm3": 1.7e+21, "valence_top_at": "L", "distance_to_the_next_valence_band_eV": 0.0}, "structure": {"cell": {"a": 9.464}, "sites": [["Cs", "8c", 0.25, 0.25, 0.25], ["Rb", "4a", 0, 0, 0], ["In", "4b", 0.5, 0.5, 0.5], ["F", "24e", 0.2804, 0, 0]], "relaxed_in": "r²SCAN", "starting_structure": "a calculated one from the Materials Project"}, "ground_state": {"method": "r²SCAN", "program": "dft", "energy_above_hull_meV_per_atom": 0, "magnetic_order": "none"}, "notes_on_the_results": {"notes": ["Two bands meet at the valence top, to within 5 meV."]}, "run_times": {"this_property": ["r²SCAN single point with band energies, 4 runs (10 atoms, 4×4×4 k-mesh): from 4 s (bands at 1 k-point) to 15 s (bands at 96 k-points) on 4 vCPUs, summing to 36 s.", "r²SCAN single point with band energies, 3 runs (10 atoms, 4×4×4 k-mesh): from 6 s (bands at 249 k-points) to 16 s (bands at 320 k-points) on 16 vCPUs, summing to 31 s.", "BoltzTraP2, band interpolation and Boltzmann transport (10 atoms, 9 bands, 339 irreducible k-points): 11 s on 4 vCPUs (Intel Xeon).", "Together these used 11 vCPU-minutes."]}}